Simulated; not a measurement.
{"formula": "K2MnFeCl6", "space_group": "I4/m", "property": "relaxed structure and formation energy", "method": {"name": "r²SCAN+U (U = 1.7 eV on Mn and 2.5 eV on Fe)", "program": "dft", "known_error": "On oxides and halides with a U in our tests, it missed measured formation enthalpies by 0.03 eV per atom and volumes by 1% on average. Its competing phases and elements may have used any of our builds. Put on one zero, their energies agreed within 0.13 meV per atom in nine of ten, but about one magnetic run in fifty ended in another state."}, "notes": ["A learned potential took the relaxation's first steps, and DFT finished it. No distortion of lower symmetry was looked for, except any that an order of spins or orbitals brings, so the crystal may be unstable against one.", "The hull is built from a list of measured and predicted phases of these elements, in the same method. Most of those were relaxed by a learned potential and then loosely by DFT, which in a few left the potential's cell as it was.", "The energies of the metals with a U, and of O₂, F₂ and Cl₂, each have a shift that is fitted to measured formation enthalpies.", "A label such as Cl1 counts that element's sites, in the structure's order.", "The formation energy is relative to bcc K, Mn's fitted energy, Fe's fitted energy and Cl₂'s fitted energy.", "Our list of phases has no other structure of this formula, so none was compared.", "In our tests on five chlorides and bromides, the gap in r²SCAN with a U was up to 1.5 eV too narrow.", "r²SCAN+U can choose the wrong magnetic order, or give one to a crystal that really has none."], "caution": "Some of these results are doubtful; see the notes after them.", "values": {"formation_energy_eV_per_atom": -1.763, "energy_above_hull_meV_per_atom": 19, "band_gap_eV": 2.85, "gap_is_direct": false, "least_direct_gap_eV": 2.9, "density_g_per_cm3": 2.72, "volume_Å3_per_atom": 24.56, "magnetic_order": "ferrimagnetic", "kind_of_order_is_decided_in_this_method": true, "net_moment_μB_per_formula_unit": 1.0, "dimensions_of_bonding": 3, "is_polar": false, "nearest_neighbours_Å": {"Fe–Cl": 2.47, "Mn–Cl": 2.52, "K–Cl": 3.19}, "neighbours": {"K": "12 Cl (4 at 3.19, 4 at 3.48 and 4 at 3.92 Å) [distorted KCl₁₂ cuboctahedron]", "Mn": "6 Cl (4 at 2.52 and 2 at 2.60 Å) [MnCl₆ octahedron]", "Fe": "6 Cl (2 at 2.47 and 4 at 2.51 Å) [FeCl₆ octahedron]", "Cl1": "1 Fe at 2.47 Å, 1 Mn at 2.60 Å (Fe–Cl–Mn 180°) and 4 K at 3.48 Å", "Cl2": "1 Fe at 2.51 Å, 1 Mn at 2.52 Å (Fe–Cl–Mn 156°) and 4 K (2 at 3.19 and 2 at 3.92 Å)"}, "lowest_mixture_of_other_formulas": [{"formula": "KFeCl3", "space_group": "Pnma", "share_of_atoms": 0.5, "formation_energy_eV_per_atom": -1.655, "structure_is_from": "the Materials Project"}, {"formula": "KMnCl3", "space_group": "Pnma", "share_of_atoms": 0.5, "formation_energy_eV_per_atom": -1.909, "structure_is_from": "the Materials Project"}], "energy_above_that_mixture_meV_per_atom": 19}, "structure": {"cell": {"a": 6.959, "c": 10.141}, "sites": [["K", "4d", 0, 0.5, 0.25], ["Mn", "2a", 0, 0, 0], ["Fe", "2b", 0, 0, 0.5], ["Cl", "4e", 0, 0, 0.2564], ["Cl", "8h", 0.197, 0.3033, 0]], "relaxed_in": "r²SCAN+U (U = 1.7 eV on Mn and 2.5 eV on Fe)", "before_relaxation": {"source": "a calculated one from the Alexandria database", "space_group": "I4/m", "cell": {"a": 6.963, "c": 10.199}, "sites": [["K", "4d", 0, 0.5, 0.25], ["Mn", "2a", 0, 0, 0], ["Fe", "2b", 0, 0, 0.5], ["Cl", "4e", 0, 0, 0.2527], ["Cl", "8h", 0.2033, 0.3021, 0]]}}, "notes_on_the_results": {"notes": ["Through its 6 Cl, Mn shares corners with 6 Fe. Through its 6 Cl, Fe shares corners with 6 Mn. That count leaves out K.", "Occupations of the d shells' natural orbitals, out of 1 for each spin, with U = 2.5 eV on Fe and 1.7 eV on Mn: Mn, majority 1.00 × 3, 0.99 × 2 and minority 0.10, 0.09, 0.03 × 3; Fe, majority 1.00 × 3, 0.99 × 2 and minority 0.99, 0.14, 0.09, 0.03 × 2.", "The electrons with a U may settle in several states, and this is the lowest that a search found in this cell.", "The band gap is indirect, from the zone-boundary point k = (0.5, 0.5, 0.5) to the zone-boundary point k = (0, 0, 1). Both edges of the gap belong to the majority spin. The least direct gap within one spin lies at the zone-boundary point k = (0, 0, 1). Here k is in the reciprocal axes of the conventional cell."]}, "run_times": {"relaxation_and_ground_state": ["The learned potential PET-OMat, first guess at the structure, which DFT may not use (10 atoms): 7 s on 4 vCPUs (AMD EPYC).", "r²SCAN+U single point, 15 runs (spin-polarised): from 11 s (10 atoms, 3×3×3 k-mesh, light settings) to 58 s (10 atoms, 200 k-points) on 4 vCPUs (Intel Xeon), summing to 5.8 min.", "r²SCAN+U single point (20 atoms, 16 k-points, spin-polarised, light settings): 11 s on 16 vCPUs (Intel Xeon).", "r²SCAN+U search for the lowest filling of the orbitals, 2 runs (10 atoms, 16 k-points, spin-polarised, light settings): 14 to 63 s each on 4 vCPUs (Intel Xeon).", "r²SCAN+U relaxation (10 atoms, 4×4×4 k-mesh, spin-polarised, 5 steps): 19 s on 16 vCPUs (Intel Xeon).", "r²SCAN+U single point with band energies, 2 runs (10 atoms, 200 k-points, spin-polarised): 12 s (bands at 53 k-points) and 15 s (bands at 23 k-points) on 16 vCPUs (Intel Xeon).", "Together these used 44 vCPU-minutes."]}}